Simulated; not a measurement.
{"material": "amorphous Al₀.₅Ta₀.₅O₁.₄₅N₀.₃₆ on GaN", "family": "amorphous insulators on GaN and silicon carbide", "design": {"channel": "GaN", "host": "Al", "guest": "Ta", "share": 0.5, "nitrogen": 0.2}, "what": "one cell of amorphous Al₀.₅Ta₀.₅O₁.₄₅N₀.₃₆", "formula": "Al19Ta19N14O55", "method": "Quenched from the melt with the learned potential PET-MAD, which also gave the vibrations, and relaxed with its cell in r²SCAN (our DFT code). The gap with vibrations is from one snapshot, so its difference from the gap at rest is noisy. A gap is at Γ. It passes over one filled level for every 20 anions, and up to as many empty ones that are spread over fewer than ten atoms. The optical permittivity is from r²SCAN in VASP.", "check_against_measurements": {"summary": "Barriers for holes were compared with 18 photoemission values from three groups, mostly of simple oxides on GaN. A change of insulator within one group's values was 0.63 eV off, against 1.03 eV for predicting no change, but among the metal oxides alone it was hardly better than predicting no change. Barriers for electrons failed the same check (1.6 eV off, no better than no change), and oxynitrides, the interface's own dipole and the other properties are unchecked.", "properties": {"barrier for holes": {"bar": "missed, with an error in a change of 0.63 eV, where 0.5 was allowed and predicting no change gives 1.03", "least_change_taken_as_resolved": "0.65 eV"}}, "failed": {"barrier for electrons": "an error in a change of 1.63 eV, against a bar of 0.50 and 1.60 for predicting no change"}}, "caveats": ["The hybrid's gaps of these glasses can miss those of real films by about 2 eV either way. Silica's is 9.9 eV against a measured 8.9 (Afanas'ev and Stesmans, 2000), and MgO's barriers on GaN are 2.3 eV for holes and 0.1 for electrons, against a measured 1.2 and 2.8 (Supardan and colleagues, 2019)."], "caution": "Some of these results are doubtful; see the notes after them.", "quench_ps": 14.4, "partly_crystallised": false, "density_g_cm3": 5.961, "optical_permittivity_zz": 4.02, "gap_ev": {"r2scan": 3.319, "hse06": 4.235, "dielectric_dependent_pbe0": 4.989, "dielectric_dependent_pbe0_with_vibrations": 4.749}, "cations": {"Al": {"anions_around": 4.211, "median_bond_angstrom": 1.81}, "Ta": {"anions_around": 5.684, "median_bond_angstrom": 1.999}}, "largest_force_left_ev_angstrom": 0.055, "structure_from_learned_potential": {"lattice_angstrom": [[11.204, 0.0, 0.0], [0.0, 11.204, 0.0], [0.0, 0.0, 11.204]], "sites_fractional": [["O", 0.0519, 0.857, 0.1094], ["Ta", 0.6587, 0.4961, 0.6883], ["O", 0.3046, 0.6958, 0.4263], ["O", 0.4918, 0.2621, 0.0756], ["Al", 0.6278, 0.9804, 0.56], ["Al", 0.1293, 0.7907, 0.9729], ["Al", 0.4388, 0.648, 0.3587], ["Al", 0.0249, 0.9186, 0.3294], ["Al", 0.079, 0.0654, 0.5709], ["Ta", 0.6412, 0.2906, 0.1408], ["N", 0.8797, 0.0101, 0.9984], ["O", 0.2605, 0.4493, 0.4965], ["O", 0.4963, 0.5248, 0.4251], ["O", 0.3943, 0.5076, 0.012], ["O", 0.6036, 0.6768, 0.0858], ["O", 0.0707, 0.7715, 0.3585], ["O", 0.7157, 0.1114, 0.5715], ["Ta", 0.3241, 0.3011, 0.0779], ["O", 0.3083, 0.3174, 0.9054], ["O", 0.0841, 0.0212, 0.7193], ["O", 0.3611, 0.1615, 0.3057], ["O", 0.8885, 0.7194, 0.5305], ["O", 0.5684, 0.7429, 0.3618], ["Al", 0.7395, 0.099, 0.978], ["O", 0.4399, 0.2714, 0.5088], ["N", 0.7692, 0.3523, 0.7084], ["O", 0.6869, 0.241, 0.9463], ["O", 0.3389, 0.4014, 0.2106], ["O", 0.2051, 0.1305, 0.4941], ["N", 0.6076, 0.2807, 0.3031], ["O", 0.2049, 0.7824, 0.8256], ["O", 0.8922, 0.9434, 0.2431], ["Ta", 0.2193, 0.3917, 0.7874], ["Ta", 0.5971, 0.8782, 0.2546], ["Ta", 0.5048, 0.1712, 0.3789], ["O", 0.9905, 0.1819, 0.1434], ["O", 0.155, 0.5461, 0.2761], ["N", 0.6564, 0.4936, 0.863], ["O", 0.6896, 0.4519, 0.1219], ["Ta", 0.827, 0.2314, 0.6043], ["O", 0.193, 0.9446, 0.9655], ["Al", 0.8745, 0.8759, 0.5631], ["O", 0.8907, 0.6217, 0.7603], ["O", 0.7371, 0.1414, 0.1394], ["N", 0.1163, 0.6674, 0.602], ["O", 0.7928, 0.5273, 0.5528], ["O", 0.8761, 0.3684, 0.9804], ["Ta", 0.5781, 0.8372, 0.9964], ["Al", 0.7578, 0.3596, 0.8755], ["N", 0.521, 0.7152, 0.8746], ["Ta", 0.9504, 0.0158, 0.822], ["Ta", 0.8829, 0.8292, 0.0745], ["Al", 0.8025, 0.5433, 0.1903], ["N", 0.1287, 0.0236, 0.2659], ["O", 0.8659, 0.1444, 0.7702], ["Ta", 0.272, 0.5561, 0.1355], ["Ta", 0.1253, 0.0499, 0.0909], ["O", 0.7625, 0.5814, 0.3409], ["Al", 0.5282, 0.0168, 0.8123], ["O", 0.1256, 0.2943, 0.3527], ["O", 0.0668, 0.4284, 0.6483], ["Ta", 0.9707, 0.5807, 0.6193], ["Ta", 0.1432, 0.3284, 0.5312], ["O", 0.6329, 0.9998, 0.9281], ["N", 0.4834, 0.8788, 0.138], ["O", 0.5761, 0.9175, 0.6977], ["Ta", 0.15, 0.6458, 0.424], ["Al", 0.0718, 0.4098, 0.2499], ["O", 0.9772, 0.7914, 0.9204], ["O", 0.309, 0.0129, 0.7103], ["Al", 0.2476, 0.6895, 0.7067], ["O", 0.4313, 0.9263, 0.8942], ["N", 0.8701, 0.8957, 0.7261], ["O", 0.3786, 0.6495, 0.2143], ["Al", 0.8544, 0.4621, 0.4068], ["Al", 0.8566, 0.7628, 0.8205], ["Ta", 0.3748, 0.1444, 0.6354], ["Al", 0.2054, 0.1486, 0.3298], ["Al", 0.4214, 0.4311, 0.5176], ["Al", 0.2849, 0.9185, 0.8361], ["O", 0.7554, 0.7894, 0.9384], ["O", 0.4839, 0.0543, 0.5238], ["N", 0.252, 0.1541, 0.1064], ["O", 0.2741, 0.5429, 0.7604], ["Al", 0.8771, 0.0757, 0.1602], ["O", 0.003, 0.2067, 0.5739], ["N", 0.2509, 0.2753, 0.6608], ["Ta", 0.7121, 0.6925, 0.4825], ["N", 0.7246, 0.867, 0.489], ["N", 0.1408, 0.3901, 0.097], ["O", 0.0732, 0.3869, 0.8625], ["O", 0.7135, 0.8759, 0.1328], ["Al", 0.5201, 0.7638, 0.7116], ["O", 0.0067, 0.5093, 0.45], ["O", 0.9131, 0.4376, 0.2495], ["O", 0.9899, 0.9617, 0.4877], ["O", 0.0679, 0.1485, 0.9346], ["Ta", 0.0255, 0.3007, 0.0028], ["O", 0.8654, 0.6724, 0.1298], ["O", 0.4907, 0.1568, 0.7519], ["Ta", 0.545, 0.5772, 0.9674], ["O", 0.5903, 0.0274, 0.3279], ["O", 0.8279, 0.3165, 0.461], ["O", 0.377, 0.7568, 0.6614], ["O", 0.5084, 0.4418, 0.6515], ["O", 0.1881, 0.6613, 0.0393], ["N", 0.632, 0.6685, 0.6328]]}, "structure_after_r2scan": {"lattice_angstrom": [[11.146, 0.33, -0.095], [0.33, 11.358, 0.224], [-0.095, 0.224, 11.076]], "sites_fractional": [["O", 0.0663, 0.8539, 0.1107], ["Ta", 0.6469, 0.4949, 0.6784], ["O", 0.3105, 0.6819, 0.4547], ["O", 0.4908, 0.26, 0.0943], ["Al", 0.6276, 0.988, 0.559], ["Al", 0.1346, 0.7858, 0.9724], ["Al", 0.4377, 0.6515, 0.3663], ["Al", 0.0448, 0.9183, 0.3272], ["Al", 0.0777, 0.0629, 0.5721], ["Ta", 0.6397, 0.2915, 0.1491], ["N", 0.8723, 0.014, 0.997], ["O", 0.2474, 0.4525, 0.4971], ["O", 0.4895, 0.5131, 0.4102], ["O", 0.4156, 0.5433, 0.0169], ["O", 0.6473, 0.665, 0.0985], ["O", 0.0834, 0.7688, 0.3609], ["O", 0.7187, 0.111, 0.5581], ["Ta", 0.3105, 0.2829, 0.0982], ["O", 0.3219, 0.3347, 0.9287], ["O", 0.0814, 0.0111, 0.7209], ["O", 0.333, 0.1998, 0.2856], ["O", 0.8842, 0.7265, 0.5272], ["O", 0.5578, 0.7479, 0.371], ["Al", 0.7262, 0.0987, 0.9857], ["O", 0.4215, 0.2723, 0.5011], ["N", 0.7542, 0.3463, 0.6966], ["O", 0.6734, 0.2403, 0.9461], ["O", 0.3458, 0.4146, 0.2006], ["O", 0.2064, 0.1245, 0.5002], ["N", 0.6051, 0.2787, 0.314], ["O", 0.1923, 0.7731, 0.8218], ["O", 0.9068, 0.9417, 0.2411], ["Ta", 0.2293, 0.3928, 0.7974], ["Ta", 0.5946, 0.8828, 0.2598], ["Ta", 0.4858, 0.1807, 0.3656], ["O", 0.0003, 0.1667, 0.1415], ["O", 0.1548, 0.5443, 0.2716], ["N", 0.6559, 0.4873, 0.852], ["O", 0.6848, 0.4515, 0.1163], ["Ta", 0.8213, 0.2308, 0.594], ["O", 0.2142, 0.9223, 0.9639], ["Al", 0.8721, 0.883, 0.5505], ["O", 0.8996, 0.6316, 0.7679], ["O", 0.7397, 0.1425, 0.1472], ["N", 0.1145, 0.6611, 0.6013], ["O", 0.792, 0.5363, 0.5551], ["O", 0.8741, 0.3438, 0.9657], ["Ta", 0.5913, 0.835, 1.0], ["Al", 0.7489, 0.3446, 0.8652], ["N", 0.5532, 0.7126, 0.882], ["Ta", 0.9451, 0.0073, 0.8197], ["Ta", 0.8931, 0.835, 0.0818], ["Al", 0.7811, 0.5695, 0.1816], ["N", 0.1494, 0.0209, 0.2665], ["O", 0.8634, 0.1419, 0.7602], ["Ta", 0.2892, 0.5663, 0.1387], ["Ta", 0.1503, 0.0332, 0.0836], ["O", 0.7527, 0.5956, 0.3399], ["Al", 0.5209, 0.0147, 0.8131], ["O", 0.1099, 0.2997, 0.3631], ["O", 0.0566, 0.429, 0.6598], ["Ta", 0.9677, 0.5876, 0.6226], ["Ta", 0.1301, 0.3354, 0.5404], ["O", 0.6237, 0.0024, 0.9361], ["N", 0.4889, 0.8573, 0.1376], ["O", 0.5771, 0.9209, 0.6968], ["Ta", 0.158, 0.6328, 0.4261], ["Al", 0.0655, 0.4185, 0.2484], ["O", 0.9807, 0.8129, 0.9184], ["O", 0.313, 0.0115, 0.7121], ["Al", 0.2447, 0.6862, 0.706], ["O", 0.4409, 0.9093, 0.8906], ["N", 0.8642, 0.8997, 0.7161], ["O", 0.3644, 0.6728, 0.2255], ["Al", 0.8534, 0.4731, 0.4029], ["Al", 0.8615, 0.7712, 0.8219], ["Ta", 0.3666, 0.1426, 0.631], ["Al", 0.1906, 0.154, 0.3374], ["Al", 0.4116, 0.4293, 0.5093], ["Al", 0.2972, 0.8886, 0.8202], ["O", 0.7673, 0.7972, 0.9453], ["O", 0.4833, 0.0624, 0.5125], ["N", 0.28, 0.123, 0.0739], ["O", 0.2796, 0.5395, 0.7571], ["Al", 0.8845, 0.0737, 0.1548], ["O", 0.0014, 0.2074, 0.5746], ["N", 0.2463, 0.2756, 0.6696], ["Ta", 0.708, 0.7009, 0.4819], ["N", 0.7165, 0.8767, 0.4743], ["N", 0.1372, 0.3511, 0.1143], ["O", 0.0875, 0.3879, 0.8786], ["O", 0.7181, 0.8797, 0.1443], ["Al", 0.5243, 0.7713, 0.7218], ["O", 0.0058, 0.5101, 0.4533], ["O", 0.9056, 0.4548, 0.2453], ["O", 0.9942, 0.9641, 0.483], ["O", 0.0688, 0.1313, 0.9302], ["Ta", 0.0267, 0.2793, 0.9987], ["O", 0.8815, 0.6806, 0.1377], ["O", 0.487, 0.1546, 0.7461], ["Ta", 0.5736, 0.5728, 0.9801], ["O", 0.5509, 0.0376, 0.2966], ["O", 0.824, 0.3292, 0.4554], ["O", 0.3692, 0.7769, 0.697], ["O", 0.4968, 0.4433, 0.6449], ["O", 0.1777, 0.6436, 0.0317], ["N", 0.6188, 0.6722, 0.626]]}, "notes_on_the_results": {"known_limit": "Against 12 measured cases on GaN and SiC, ten of this method's conduction edges were within about 0.8 eV, as often high as low. MgO's was about 3 eV too low, and that of an oxide of Al and Ti 1.5 eV too high. So a change in the barrier for electrons between insulators was no better than predicting none. "}, "run_times": ["r²SCAN and HSE06 on the channel's crystal in our DFT code (4 atoms): 11 s on 16 vCPUs (Intel Xeon).", "melt, quench and vibrations of the glass with PET-MAD, 6 runs (107 atoms): 2,196 to 2,547 s each on 4 vCPUs (AMD EPYC).", "r²SCAN relaxation of the glass in our DFT code, 6 runs (107 atoms): 166 to 390 s each on 16 vCPUs (AMD EPYC, Intel Xeon).", "levels of the glass in our DFT code, once with HSE06 and twice with dielectric-dependent PBE0, 6 runs (107 atoms): 155 to 775 s each on 16 vCPUs (AMD EPYC, Intel Xeon).", "melt and quench of the insulator on the channel with PET-MAD, 10 runs (289 atoms): 1,052 to 3,709 s each on 16 vCPUs (AMD EPYC, Intel Xeon).", "r²SCAN relaxation of the stack in our DFT code, 10 runs (379 atoms): 379 to 1,660 s each on 16 vCPUs (AMD EPYC, Intel Xeon)."]}